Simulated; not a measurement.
{"formula": "Pd4PtAgAu2", "space_group": "P4/mmm", "property": "magnetic ground state among collinear orders", "method": {"name": "r²SCAN", "program": "dft", "known_error": "On metals with no moment on V to Ni or in an f shell in our tests, it told rightly whether a magnet has a net moment or is an antiferromagnet in 4 of 7, gave moments to 7 of 18 that have no magnetic order, and made weak magnets' moments several times too large. Its competing phases and elements may have used any of our builds. Put on one zero, their energies agreed within 0.13 meV per atom in nine of ten, but about one magnetic run in fifty ended in another state."}, "notes": ["The moments are spins alone, and a site's is that within a sphere whose radius is about 0.4 of its atom's shortest bond.", "The values with spin–orbit coupling rest on a further run, with no atom moved and the spins started along c. All the others leave it out."], "caution": "Some of these results are doubtful; see the notes after them.", "structure": {"cell": {"a": 4, "c": 7.918}, "sites": [["Pd", "4i", 0, 0.5, 0.2464], ["Pt", "1a", 0, 0, 0], ["Ag", "1d", 0.5, 0.5, 0.5], ["Au", "1b", 0, 0, 0.5], ["Au", "1c", 0.5, 0.5, 0]], "relaxed_in": "r²SCAN", "starting_structure": "a calculated one from the Alexandria database"}, "values": {"magnetic_order": "antiferromagnetic", "kind_of_order_is_decided_in_this_method": false, "net_moment_μB_per_formula_unit": 0.0, "site_moments_μB": {"Pd": [0.14, -0.14], "Pt": [0.26, -0.26]}, "with_spin_orbit": {"sizes_of_spin_moments_μB": {"Pt": 0.0}}, "without_it_on_the_same_k_points": {"sizes_of_spin_moments_μB": {"Pt": 0.23}}, "list_of_orders": [{"order": "the ground state's order (spins opposed in none of the Pd–Pd pairs at 4.00 Å and all at 4.02 Å)", "energy_meV_per_magnetic_atom": -0.6}, {"order": "parallel spins", "energy_meV_per_magnetic_atom": 0}, {"order": "no moments", "energy_meV_per_magnetic_atom": 1.2}]}, "ground_state": {"method": "r²SCAN", "program": "dft", "energy_above_hull_meV_per_atom": 28}, "notes_on_the_results": {"notes": ["By their coarse meshes of k-points, the list's energies can be several meV off.", "The magnetic order is undecided, since the lowest states are too close to rank with confidence. One of them has a net moment of 0.9 μB per formula unit, and the values are for another. Spins are parallel out to 4.00 Å, and opposed in all of the Pd–Pd pairs at 4.02 Å and in none at 4.82 Å. The spins form (001) layers 1.9 to 4.0 Å apart, three up and three down. DFT often gives a metal weak moments that the real one lacks, so this one's may not be real.", "This is the lowest state found from 14 collinear starts. The list's distances and energies, per Pd or Pt atom, are from rougher runs with fewer k-points, on the structure relaxed from parallel spins. With the full k-points, and relaxed only where that promised a gain, this state lies 0.8 meV per Pd or Pt atom below parallel spins. Relaxing this order promised next to no gain, so its structure is the one to which the parallel start relaxed.", "Spin–orbit coupling takes the ground state's density of states at the Fermi level from 0.82 to 1.00 per eV per atom. So large a change may come from a sharp peak, and is then unreliable.", "The moments vanish in a run with spin–orbit coupling, so the magnetic order that is given may exist only without it."]}}